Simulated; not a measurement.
{"formula": "Li3AmP2", "space_group": "P-3m1", "property": "relaxed structure and formation energy", "method": {"name": "r²SCAN", "program": "dft", "known_error": "On compounds of Pa to Cm in our tests, with or without rVV10, it missed over 50 measured formation enthalpies by 0.07 to 0.08 eV per atom and 147 volumes by 2.2% on average."}, "notes": ["DFT took every step of the relaxation. No distortion of lower symmetry was looked for, except any that an order of spins or orbitals brings, so the crystal may be unstable against one.", "The values with spin–orbit coupling rest on a further run, with no atom moved and the spins started along c. All the others leave it out. With Pa to Cm we haven't tested the coupling's effect on the formation energy against measurement, and it can differ much between functionals and between programs.", "The hull is built from a list of measured and predicted phases of these elements, in the same method. Most of those were relaxed by a learned potential and then loosely by DFT, which in a few left the potential's cell as it was.", "In our tests the cohesive energies of Th to Cm missed by up to 1 eV per atom.", "The density takes Am's mass number as 243.", "The states at the Fermi level are averaged over about 0.1 eV.", "A label such as Li1 counts that element's sites, in the structure's order.", "Our list of phases has no other structure of this formula, so none was compared.", "Nearly all the compounds of Am from which the hull is built are copies of like elements' compounds, so a missing competing phase is likelier than usual.", "A partly filled 5f shell has several states in r²SCAN, and a calculation can end in one that is up to 0.1 eV per atom above the lowest, with another gap and another ranking of the magnetic orders. In our tests, r²SCAN's volumes for metals with moments on americium ran from 4 to 15% too large. In our tests against measurement, r²SCAN bound trivalent americium too weakly, by about 0.8 eV for each Am atom, and tetravalent by 0.4. So it can make americium divalent where it really isn't.", "The moments on americium are the spins alone, without the orbital moment. In trivalent americium, the usual kind, the orbital moment cancels the spin, so americium may really have no moment.", "Americium has no stable isotope, so this crystal is radioactive.", "DFT can miss strong correlation in the 5f bands of americium, so the real states at the Fermi level may be quite different.", "r²SCAN can give a metal moments that are too large, or that the real one lacks, and can choose the wrong order."], "caution": "Some of these results are doubtful; see the notes after them.", "structure": {"cell": {"a": 4.158, "c": 6.681}, "sites": [["Li", "1a", 0, 0, 0], ["Li", "2d", "1/3", "2/3", 0.1439], ["Am", "1b", 0, 0, 0.5], ["P", "2d", "1/3", "2/3", 0.754]], "relaxed_in": "r²SCAN", "before_relaxation": {"source": "a guess, made by putting other elements into another crystal's structure, with its cell estimated from like compounds, by learned potentials and a fit to DFT's volumes", "space_group": "P-3m1", "cell": {"a": 4.168, "c": 6.731}, "sites": [["Li", "1a", 0, 0, 0], ["Li", "2d", "1/3", "2/3", 0.1424], ["Am", "1b", 0, 0, 0.5], ["P", "2d", "1/3", "2/3", 0.7594]]}}, "values": {"formation_energy_eV_per_atom": -0.994, "energy_above_hull_meV_per_atom": 0, "cohesive_energy_eV_per_atom": 3.29, "band_gap_eV": 0.0, "states_at_fermi_level_per_eV_per_atom": 0.51, "unenhanced_sommerfeld_coefficient_mJ_per_K2_per_mol_of_atoms": 1.19, "density_g_per_cm3": 5.41, "volume_Å3_per_atom": 16.67, "magnetic_order": "antiferromagnetic", "kind_of_order_is_decided_in_this_method": false, "net_moment_μB_per_formula_unit": 0.0, "formation_energy_with_spin_orbit_eV_per_atom": -1.019, "band_gap_with_spin_orbit_eV": 0.0, "states_at_fermi_level_with_spin_orbit_per_eV_per_atom": 0.44, "dimensions_of_bonding": 3, "is_polar": false, "nearest_neighbours_Å": {"Li–P": 2.5, "Li–Li": 2.59, "Am–P": 2.94}, "neighbours": {"Li1": "6 Li at 2.59 Å, 6 P at 2.91 Å and 2 Am at 3.34 Å", "Li2": "4 P (3 at 2.50 and 1 at 2.61 Å), 3 Li at 2.59 Å and 3 Am at 3.38 Å [LiP₄ tetrahedron, angles 106 to 113°; 3 more Li at 3.08 Å]", "Am": "6 P at 2.94 Å and 8 Li (2 at 3.34 and 6 at 3.38 Å) [AmP₆ octahedron]", "P": "7 Li (3 at 2.50, 1 at 2.61 and 3 at 2.91 Å) and 3 Am at 2.94 Å"}, "lowest_mixture_of_other_formulas": [{"formula": "Li3P", "space_group": "P6_3/mmc", "share_of_atoms": 0.667, "formation_energy_eV_per_atom": -0.799, "structure_is_from": "the Materials Project"}, {"formula": "AmP", "space_group": "Fm-3m", "share_of_atoms": 0.333, "formation_energy_eV_per_atom": -1.345}], "energy_above_that_mixture_meV_per_atom": -14}, "notes_on_the_results": {"notes": ["Through its 6 P, Li1 shares faces with 6 Li and 2 Am, edges with 6 Li, and corners with 6 Li (Li–P–Li 130°) and 12 Am. Through its 4 P, Li2 shares faces with 3 Li, edges with 3 Li and 3 Am, and corners with 9 Li (Li–P–Li 113 to 130°) and 6 Am. Through its 6 P, Am shares faces with 2 Li, edges with 6 Li and 6 Am, and corners with 24 Li.", "The formation energy is relative to bcc Li, distorted double hcp Am (antiferromagnetic in r²SCAN, unlike the real metal) and black P (measured enthalpies usually start from red P or else from white P, which lies higher).", "The relaxed crystal is itself among the listed phases, one built by analogy with a form of Li₃LaP₂.", "The magnetic order is undecided, since the lowest states are too close to rank with confidence."]}, "run_times": {"relaxation_and_ground_state": ["r²SCAN single point, 6 runs (spin-polarised): from 23 s (6 atoms, 144 k-points) to 65 s (6 atoms, 1,125 k-points) on 4 vCPUs (Intel Xeon), summing to 3.9 min.", "r²SCAN single point, 6 runs (spin-polarised): from 15 s (12 atoms, 288 k-points, light settings) to 58 s (24 atoms, 144 k-points, light settings) on 16 vCPUs (Intel Xeon), summing to 3.0 min.", "r²SCAN relaxation (6 atoms, 450 k-points, spin-polarised, 5 steps): 30 s on 16 vCPUs (Intel Xeon).", "r²SCAN single point with band energies (12 atoms, 588 k-points, bands at 146 k-points, spin-polarised): 25 s on 16 vCPUs (Intel Xeon).", "r²SCAN single point with density of states (12 atoms, 144 k-points, 1,152-point k-mesh for the density of states, spin-polarised): 14 s on 16 vCPUs (Intel Xeon).", "r²SCAN+SOC single point with density of states (12 atoms, 144 k-points, 1,152-point k-mesh for the density of states): 2.1 min on 16 vCPUs (Intel Xeon).", "Together these used 1.9 vCPU-hours."]}}